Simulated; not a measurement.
{"formula": "Fe3RuRh12", "space_group": "P4/mmm", "property": "relaxed structure and formation energy", "method": {"name": "r²SCAN", "program": "dft", "known_error": "On magnetic metals in our tests, it missed measured formation enthalpies by 0.08 eV per atom and volumes by 2% on average. Its competing phases and elements may have used any of our builds. Put on one zero, their energies agreed within 0.13 meV per atom in nine of ten, but about one magnetic run in fifty ended in another state."}, "notes": ["A learned potential took the relaxation's first steps, and DFT finished it. No distortion of lower symmetry was looked for, except any that an order of spins or orbitals brings, so the crystal may be unstable against one.", "The hull is built from a list of measured and predicted phases of these elements, in the same method. Most of those were relaxed by a learned potential and then loosely by DFT, which in a few left the potential's cell as it was.", "In our tests the cohesive energies of 22 transition metals missed by 0.4 eV per atom on average, and a compound carries its elements' errors in proportion.", "The states at the Fermi level are averaged over about 0.1 eV.", "A label such as Fe1 counts that element's sites, in the structure's order.", "The formation energy is relative to ferromagnetic bcc Fe, hcp Ru and fcc Rh.", "Our list of phases has no other structure of this formula, so none was compared.", "r²SCAN puts the magnetic metals Cr, Fe and Co too low in energy beside many of their compounds, so one that has been made can seem unstable, most of all where that element is among its competing phases. In our tests, the formation energies of CoSb, Co₂P, Zr₂Co, HfCo₂, FeGe, FeSi and Cr₃Si lay about 0.1 to 0.2 eV per atom above measured ones, but those of Pt's alloys with Cr or Fe (CrPt₃, FePt, FePt₃ and Fe₃Pt) lay about as far below.", "r²SCAN can give a metal moments that are too large, or that the real one lacks, and can choose the wrong order."], "caution": "Some of these results are doubtful; see the notes after them.", "values": {"formation_energy_eV_per_atom": -0.074, "energy_above_hull_meV_per_atom": 19, "cohesive_energy_eV_per_atom": 5.42, "band_gap_eV": 0.0, "states_at_fermi_level_per_eV_per_atom": 0.85, "unenhanced_sommerfeld_coefficient_mJ_per_K2_per_mol_of_atoms": 2.0, "density_g_per_cm3": 11.54, "volume_Å3_per_atom": 13.53, "magnetic_order": "ferrimagnetic", "kind_of_order_is_decided_in_this_method": false, "net_moment_μB_per_formula_unit": 3.96, "dimensions_of_bonding": 3, "is_polar": false, "nearest_neighbours_Å": {"Fe–Rh": 2.64, "Rh–Rh": 2.67, "Ru–Rh": 2.67}, "neighbours": {"Fe1 and Fe2": "12 Rh at 2.64 to 2.71 Å [cuboctahedron]", "Ru": "12 Rh at 2.67 Å [cuboctahedron]", "Rh1, Rh3 and Rh4": "4 Fe at 2.64 to 2.67 Å and 8 Rh at 2.67 to 2.68 Å [cuboctahedron]", "Rh2": "8 Rh at 2.67 Å and 4 Ru at 2.67 Å [cuboctahedron]", "Rh5": "2 Ru at 2.67 Å, 8 Rh (6 at 2.67 and 2 at 2.68 Å) and 2 Fe at 2.71 Å [cuboctahedron]"}, "shortest_distances_of_other_pairs_Å": {"Fe–Fe": 3.74, "Ru–Ru": 3.78, "Fe–Ru": 3.84}, "lowest_mixture_of_other_formulas": [{"formula": "FeRh7", "space_group": "Fm-3m", "share_of_atoms": 0.667, "formation_energy_eV_per_atom": -0.065, "structure_is_from": "Alexandria"}, {"formula": "FeRh", "space_group": "Pm-3m", "share_of_atoms": 0.208, "formation_energy_eV_per_atom": -0.235, "structure_is_from": "the Materials Project"}, {"formula": "RuRh", "space_group": "P-3m1", "share_of_atoms": 0.125, "formation_energy_eV_per_atom": -0.008, "structure_is_from": "Alexandria"}], "energy_above_that_mixture_meV_per_atom": 19}, "structure": {"cell": {"a": 3.781, "c": 15.142}, "sites": [["Fe", "1a", 0, 0, 0], ["Fe", "2g", 0, 0, 0.2467], ["Ru", "1b", 0, 0, 0.5], ["Rh", "1c", 0.5, 0.5, 0], ["Rh", "1d", 0.5, 0.5, 0.5], ["Rh", "2h", 0.5, 0.5, 0.2501], ["Rh", "4i", 0, 0.5, 0.1249], ["Rh", "4i", 0, 0.5, 0.3754]], "relaxed_in": "r²SCAN", "before_relaxation": {"source": "a calculated one from the Alexandria database", "space_group": "P4/mmm", "cell": {"a": 3.818, "c": 15.24}, "sites": [["Fe", "1a", 0, 0, 0], ["Fe", "2g", 0, 0, 0.2473], ["Ru", "1b", 0, 0, 0.5], ["Rh", "1c", 0.5, 0.5, 0], ["Rh", "1d", 0.5, 0.5, 0.5], ["Rh", "2h", 0.5, 0.5, 0.2499], ["Rh", "4i", 0, 0.5, 0.1249], ["Rh", "4i", 0, 0.5, 0.3748]]}}, "notes_on_the_results": {"notes": ["The magnetic order is undecided, since most of the net moment is that of Fe spins, alone or in chains or layers, on which the other spins' couplings largely cancel, and no order was obtained that differs only in that these alternate."]}, "run_times": {"relaxation_and_ground_state": ["The learned potential PET-OMat, first guess at the structure, which DFT may not use (16 atoms): 7 s on 4 vCPUs (AMD EPYC).", "r²SCAN single point, 4 runs (16 atoms): from 17 s (243 k-points, light settings) to 39 s (196 k-points, spin-polarised, light settings) on 4 vCPUs (Intel Xeon), summing to 1.8 min.", "r²SCAN single point, 23 runs (spin-polarised): from 8 s (16 atoms, 243 k-points, light settings) to 2.4 min (64 atoms, 64 k-points, light settings) on 16 vCPUs (Intel Xeon), summing to 17 min.", "r²SCAN relaxation, 4 runs (spin-polarised): from 21 s (16 atoms, 196 k-points, 6 steps) to 4.2 min (32 atoms, 648 k-points, 4 steps) on 16 vCPUs, summing to 5.8 min.", "r²SCAN single point with band energies (16 atoms, 1,296 k-points, bands at 111 k-points, spin-polarised): 2.8 min on 16 vCPUs (Intel Xeon).", "Together these used 6.8 vCPU-hours."]}}